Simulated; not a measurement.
{"film": "amorphous Al₂O₃", "guest": "Re", "method": "Plane-wave PAW DFT in our DFT code, at Γ, in fixed periodic cells with one added atom of the guest. Many starts were proposed by a learned potential, and r²SCAN found every structure here, with a cutoff of 330 eV, coarse grids and a held total spin. Energies are single points at those structures, with a free spin and the program's search for lower electronic states, in r²SCAN, r²SCAN+rVV10 and PBEsol at 570 eV, and in HSE06 and DD-PBE0 at 510 eV. (The cutoffs are smooth, and the program's warnings quote their upper ends, 10% higher.) Another method may prefer another site, spin or path than r²SCAN's. DD-PBE0 is PBE0 with 1/ε∞ of exact exchange, here 0.36. A full shell with a wide gap was tested for a magnetic state only in r²SCAN. There is no spin–orbit coupling, and no thermal or zero-point term. A cell's highest filled and lowest empty Kohn–Sham levels are given where they lie at the guest, shifted for its images, which can put them outside the gap.", "cells": "The film is modelled by 6 periodic cells, with no surface, which were chosen from 8 for a low energy and a wide gap. First the learned potential PET-MAD-S 1.6 quenched them from the melt at a median rate of about 60 K/ps, with springs to keep hot anions from pairing. r²SCAN, in an earlier build of our DFT code, then aged each by keeping whichever of over 100 local disturbances lowered it, and r²SCAN+rVV10 relaxed it to zero stress. This record uses 4 of them.", "check_against_measurements": "We found no measured energy of solution or charge level to check these against. Ten ions' bonds in silica, two silicate glasses and As₂Se₃ were a mean of 3.7% from those in X-ray absorption, and mostly too long, which missed our mark of 3%. The measured ions have compensating charges nearby, which these lack, and six are in a glass of another composition.", "known_errors": "Cells scatter by a median 0.14 eV, and in 10 trials another seed's first search moved the stablest energy by a mean of 0.15 eV (each about 6% of a typical one), and at worst by 0.65 eV. In cells four times as large, 9 energies at charge +1 moved by a mean of 0.02 eV (about 1%), 16 at +2 by 0.10 eV (2%), and 10 at higher charges by 0.25 eV (5%), and at worst by 0.53 eV. About a tenth of charged sites have a potential that is centred away from the guest, and can be further off. VASP's r²SCAN, at the same structures, differed from 21 energies of solution by a mean of 0.04 eV (1.5%). A search twice as hard found a site over 0.1 eV lower for 16 of 81 charges, and ended that much higher for 3. Real films have rarer and deeper sites, and other defects, than a few small cells do, and their density may differ.", "film_alone": {"atoms_in_a_cell": {"Al": 44, "O": 66}, "density_g_per_cm3": 3.18, "r²SCAN_permittivity_at_Γ_as_a_median_of_three_cells": {"static": 7.99, "optical": 2.79}, "gap_at_Γ_eV": {"r²SCAN": 4.46, "r²SCAN+rVV10": 4.38, "PBEsol": 3.7, "HSE06": 5.53, "DD-PBE0": 7.41}}, "definitions": "An energy of solution is that of moving one atom from its own crystal (hcp Re, relaxed in each semilocal method on a dense mesh), or from the vacuum, to the lowest site found in a cell. Any electrons go to or from the middle of that method's gap. A real contact sets another Fermi level, and each eV higher adds the charge × 1 eV, so a negative energy needn't mean that the metal dissolves. A charge is the whole cell's, and needn't be the guest's oxidation state. Its images are corrected by Kumagai and Oba's scheme. Charges from 0 to +4 were tried. A learned potential relaxed over 100 starts in a cell, in its voids and its bonds, and at each charge r²SCAN relaxed the lowest few and some others. In cell 1 r²SCAN also started from low sites found there for Pb, Tl and Sb. In cell 2 r²SCAN also started from low sites found there for Mg, Fe and Mn. In cell 3 r²SCAN also started from low sites found there for Rh, Mo and W. In cell 4 r²SCAN also started from low sites found there for Y, Pd and Zr. The guest replaces no atom, so a slow reaction with the film could end lower. A charge has values only if r²SCAN leaves no loose electron, hole or spin in the film in at least half of the cells, though the film's own bonds may take up or give a pair of electrons. A level under 0 or over the gap lies in a band. Two of the film's atoms count as bonded up to 0.33 Å over their covalent radii's sum, unless both are Si, Ge, B or P and they share two or more N, O or C neighbours. A bond is listed as broken or made only if their distance also changes by over 0.5 Å, and a metal's contacts with metals, Si or Ge aren't listed.", "stablest_charge_at_mid-gap": {"r²SCAN": "+3", "r²SCAN+rVV10": "+3", "PBEsol": "+3", "HSE06": "+3", "DD-PBE0": "+3"}, "its_mean_energy_of_solution_eV": {"from_its_crystal": {"r²SCAN": 4.34, "r²SCAN+rVV10": 4.18, "PBEsol": 4.55}, "from_the_free_atom": {"r²SCAN": -3.16, "r²SCAN+rVV10": -3.78, "PBEsol": -4.24, "HSE06": -3.6, "DD-PBE0": -4.15}}, "references'_moments_μB": {"the_free_atom": 5.0}, "mean_charge_levels_over_the_valence_edge_eV": {"r²SCAN": {"+4/+3": 1.33, "+3/+2": 2.28, "+2/+1": 2.7, "+1/0": 3.2}, "r²SCAN+rVV10": {"+4/+3": 1.32, "+3/+2": 2.29, "+2/+1": 2.67, "+1/0": 3.22}, "PBEsol": {"+4/+3": 1.19, "+3/+2": 2.01, "+2/+1": 2.24, "+1/0": 2.86}, "HSE06": {"+4/+3": 2.11, "+3/+2": 3.12, "+2/+1": 3.61, "+1/0": 4.1}, "DD-PBE0": {"+4/+3": 3.12, "+3/+2": 4.19, "+2/+1": 4.83, "+1/0": 5.25}}, "methods_agree_on": {"the_stablest_charge": true, "the_sign_from_its_crystal": true, "the_sign_from_the_free_atom": true}, "by_charge": {"0": {"mean_from_its_crystal_eV": {"r²SCAN": 5.83, "r²SCAN+rVV10": 5.78, "PBEsol": 6.11}, "mean_from_the_free_atom_eV": {"r²SCAN": -1.67, "r²SCAN+rVV10": -2.18, "PBEsol": -2.68, "HSE06": -1.07, "DD-PBE0": -0.99}, "r²SCAN_lowest_sites": {"cell 1": {"from_its_crystal_eV": 6.37, "film's_bonds_changed": {"broken": {"Al–O": 5}, "made": {"Al–O": 2}}, "neighbours_Å": "O 2.08, O 2.09, O 2.54, Al 2.60, Al 3.30", "guest's_Bader_charge_e": 0.01, "cell's_moment_μB": 3.0, "guest's_Hirshfeld_moment_μB": 2.45, "highest_filled_level": {"over_the_film's_valence_edge_eV": 2.68, "share_on_the_guest": 0.7}, "lowest_empty_level": {"over_the_film's_valence_edge_eV": 4.07, "share_on_the_guest": 0.64}, "atoms_within_3.6_Å_of_the_guest_xyz": "O -1.22 1.67 0.22; O 0.85 -1.67 -0.93; O -2.09 -1.27 0.69; Al 2.39 0.04 1.03; Al 2.02 -0.58 -1.83; O 0.95 2.70 -0.64; O -1.79 -1.53 -2.00; Al -0.75 2.81 -1.06; O 0.76 -2.65 1.53; Al -1.03 -2.74 1.23; Al -3.05 -0.81 -0.82; O 0.95 -0.03 -3.13; Al -0.39 -2.62 -1.92; Al 0.71 -1.47 2.87; Al -2.14 1.90 1.68; Al -2.37 -0.49 2.39; O -1.02 1.98 -2.61; O 2.02 -0.26 2.77; O 3.13 -1.51 0.34; O -1.43 1.01 3.03; O 3.08 0.74 -1.50; Al 1.95 -2.90 0.20; O -1.10 -1.73 2.91"}, "cell 2": {"from_its_crystal_eV": 5.59, "film's_bonds_changed": {"broken": {"Al–O": 9}, "made": {"Al–O": 8}}, "neighbours_Å": "O 1.94, O 1.95, O 2.22, Al 2.62, Al 2.62", "guest's_Bader_charge_e": -0.26, "cell's_moment_μB": 1.0, "guest's_Hirshfeld_moment_μB": 0.81, "highest_filled_level": {"over_the_film's_valence_edge_eV": 1.77, "share_on_the_guest": 0.58}, "lowest_empty_level": {"over_the_film's_valence_edge_eV": 3.37, "share_on_the_guest": 0.64}, "atoms_within_3.6_Å_of_the_guest_xyz": "O -0.39 -1.45 -1.23; O 1.56 1.16 -0.17; O -0.48 2.01 0.82; Al -2.36 1.10 0.27; Al -0.09 -1.48 2.16; Al 0.54 -2.66 -0.24; Al -0.27 1.21 2.49; O -2.17 1.07 -1.70; Al 2.98 0.33 -0.86; Al 1.51 2.65 0.91; Al -0.40 -1.13 -2.99; O -2.34 0.75 2.11; O 2.19 -2.57 0.34; O 1.45 1.84 2.52; O 0.16 -0.25 3.44; O 2.80 -1.25 -1.70; O 1.03 -0.32 -3.38; O -3.56 -0.22 -0.07"}, "cell 3": {"from_its_crystal_eV": 5.97, "film's_bonds_changed": {"broken": {"Al–O": 6}, "made": {"Al–O": 5}}, "neighbours_Å": "O 2.04, O 2.10, O 2.12, O 2.19, Al 2.49, Al 2.82", "guest's_Bader_charge_e": -0.15, "cell's_moment_μB": 1.0, "guest's_Hirshfeld_moment_μB": 0.86, "highest_filled_level": {"over_the_film's_valence_edge_eV": 2.69, "share_on_the_guest": 0.59}, "lowest_empty_level": {"over_the_film's_valence_edge_eV": 4.26, "share_on_the_guest": 0.68}, "atoms_within_3.6_Å_of_the_guest_xyz": "O -0.64 -0.01 -1.93; O 1.56 -0.25 1.39; O -0.68 1.06 1.71; O 1.87 0.52 -1.02; Al -2.04 -1.15 0.85; Al -2.09 1.35 0.61; Al 0.83 -2.64 -0.53; O 0.15 2.58 -1.36; Al 2.68 0.97 0.68; O 1.17 -1.85 -2.14; Al -1.03 1.62 -2.42; Al 1.52 -1.79 2.14; O 0.53 -2.99 1.29; O 1.76 2.20 1.75; O -2.46 1.88 -1.18; Al -0.29 -1.33 -3.09; Al 2.16 -0.32 -2.61; Al 1.92 2.34 -1.66; Al 0.38 1.89 2.93; O -3.36 0.16 1.11; O -2.50 -2.52 -0.10; O -1.77 -1.84 2.54"}, "cell 4": {"from_its_crystal_eV": 5.41, "film's_bonds_changed": {"broken": {"Al–O": 17}, "made": {"Al–O": 17}}, "neighbours_Å": "O 2.01, O 2.07, O 2.43, Al 2.46, O 2.64, Al 2.86", "guest's_Bader_charge_e": -0.02, "cell's_moment_μB": 3.0, "guest's_Hirshfeld_moment_μB": 2.45, "highest_filled_level": {"over_the_film's_valence_edge_eV": 2.95, "share_on_the_guest": 0.64}, "atoms_within_3.6_Å_of_the_guest_xyz": "O -1.90 0.48 -0.45; O 1.77 -1.01 0.38; O -1.18 -1.85 -1.05; Al 0.54 2.39 -0.11; O 0.93 -0.77 -2.35; Al 1.68 0.87 -2.15; Al 2.15 -1.59 -1.27; Al -2.74 -0.92 -1.28; O -1.06 3.09 -0.34; Al -0.60 -1.50 -2.89; Al 2.94 -0.35 1.49; O -0.52 1.72 2.81; O 1.92 2.43 -1.32; Al -2.53 2.16 -0.64; O 2.40 1.19 2.20; O 1.13 -3.13 -1.20; Al -0.51 -3.44 -0.66; O 3.15 -0.05 -1.72"}}}, "+1": {"mean_from_its_crystal_eV": {"r²SCAN": 4.87, "r²SCAN+rVV10": 4.75, "PBEsol": 5.1}, "mean_from_the_free_atom_eV": {"r²SCAN": -2.64, "r²SCAN+rVV10": -3.21, "PBEsol": -3.69, "HSE06": -2.4, "DD-PBE0": -2.54}, "r²SCAN_lowest_sites": {"cell 1": {"from_its_crystal_eV": 5.52, "charge_correction_in_that_eV": 0.22, "film's_bonds_changed": {"broken": {"Al–O": 1}}, "neighbours_Å": "O 2.00, O 2.03, O 2.13, O 2.20, Al 2.41", "guest's_Bader_charge_e": 0.55, "cell's_moment_μB": 2.0, "guest's_Hirshfeld_moment_μB": 1.56, "highest_filled_level": {"over_the_film's_valence_edge_eV": 2.63, "share_on_the_guest": 0.71}, "lowest_empty_level": {"over_the_film's_valence_edge_eV": 4.05, "share_on_the_guest": 0.66}, "atoms_within_3.6_Å_of_the_guest_xyz": "O -1.79 0.51 0.71; O 1.90 -0.50 -0.51; O 1.05 1.84 0.24; O -0.42 -2.09 -0.53; Al 0.16 -0.45 2.36; Al 1.46 -2.24 -0.62; Al 2.59 0.92 0.36; O -1.19 2.34 -1.18; Al 0.60 2.58 -1.33; O 0.61 1.35 -2.59; O -2.11 -0.10 -2.15; Al -1.75 -1.89 -1.73; Al -2.11 2.24 0.64; O -0.78 -2.10 2.43; Al -0.53 -3.13 1.00; Al -3.28 -0.38 0.51; O 0.74 1.50 2.90; Al -1.17 1.25 -2.91; O 1.38 -2.93 0.98; O 1.82 -0.94 2.87; Al 0.74 2.99 1.81"}, "cell 2": {"from_its_crystal_eV": 4.89, "charge_correction_in_that_eV": 0.14, "film's_bonds_changed": {"broken": {"Al–O": 11}, "made": {"Al–O": 9}}, "neighbours_Å": "O 1.99, O 2.08, O 2.46, O 2.60, Al 2.60", "guest's_Bader_charge_e": 0.67, "cell's_moment_μB": 4.0, "guest's_Hirshfeld_moment_μB": 3.27, "highest_filled_level": {"over_the_film's_valence_edge_eV": 2.09, "share_on_the_guest": 0.5}, "atoms_within_3.6_Å_of_the_guest_xyz": "O -0.11 -1.56 1.24; O 0.32 1.85 -0.89; O 1.07 -1.65 -1.48; O -2.12 0.28 -1.47; Al 0.72 0.85 2.35; Al 1.98 2.26 -0.33; O -2.66 -1.01 1.18; O 1.71 2.12 1.45; Al -1.43 -1.36 2.48; O -0.95 0.29 3.08; Al 1.29 -2.05 2.18; O 0.36 0.32 -3.23; O 3.21 0.93 -0.58; O 1.87 -0.41 2.84; Al 0.43 2.08 -2.70; Al -3.33 -0.70 -0.55; Al -2.24 2.21 -1.51; Al -1.44 0.10 -3.18; Al 1.52 -0.97 -2.99; Al 0.57 -3.27 -1.18; O -0.92 -3.45 -0.28"}, "cell 3": {"from_its_crystal_eV": 4.8, "charge_correction_in_that_eV": 0.06, "film's_bonds_changed": {"broken": {"Al–O": 17}, "made": {"Al–O": 21}}, "neighbours_Å": "O 2.11, O 2.15, O 2.18, O 2.20, O 2.24, O 2.31", "guest's_Bader_charge_e": 0.54, "cell's_moment_μB": 0, "highest_filled_level": {"over_the_film's_valence_edge_eV": 2.8, "share_on_the_guest": 0.67}, "atoms_within_3.6_Å_of_the_guest_xyz": "O 0.14 1.90 -0.90; O -1.12 -0.35 -1.79; O 0.49 -2.09 0.36; O 1.76 0.00 1.32; O 1.43 -0.58 -1.62; O -0.87 1.43 1.59; Al -2.38 -0.80 -0.67; Al -1.26 -2.29 1.39; Al -0.54 0.11 2.97; Al 1.60 -1.71 1.93; Al 0.33 2.78 1.28; Al 1.21 -2.56 -1.26; Al 0.12 -0.74 -3.02; Al -2.63 1.64 0.85; O -0.14 -1.65 2.82; Al 3.30 0.48 0.57; Al 1.80 2.69 -1.25; O -2.46 -2.47 0.01; Al -0.51 2.39 -2.50; O -3.47 0.58 -0.33; O 1.91 2.95 0.51"}, "cell 4": {"from_its_crystal_eV": 4.26, "charge_correction_in_that_eV": 0.11, "film's_bonds_changed": {"broken": {"Al–O": 17}, "made": {"Al–O": 17}}, "neighbours_Å": "O 1.97, O 2.10, O 2.45, O 2.59, Al 2.88", "guest's_Bader_charge_e": 0.67, "cell's_moment_μB": 4.0, "guest's_Hirshfeld_moment_μB": 3.32, "highest_filled_level": {"over_the_film's_valence_edge_eV": 1.65, "share_on_the_guest": 0.64}, "lowest_empty_level": {"over_the_film's_valence_edge_eV": 3.95, "share_on_the_guest": 0.54}, "atoms_within_3.6_Å_of_the_guest_xyz": "O -1.86 0.42 -0.51; O 1.78 -1.07 0.29; O -1.08 -1.92 -1.06; O 0.93 -0.76 -2.29; Al 0.62 2.73 -0.66; Al 2.20 -1.71 -1.33; O -0.45 1.55 2.64; Al 1.89 0.74 -2.34; Al -2.67 -1.01 -1.33; O -1.06 2.99 -0.35; O 2.38 1.05 2.04; Al 2.98 -0.50 1.42; Al -2.53 2.10 -0.71; Al -0.52 -1.61 -2.91; O 2.14 2.25 -1.49; Al 1.07 1.12 3.15"}}}, "+2": {"mean_from_its_crystal_eV": {"r²SCAN": 4.39, "r²SCAN+rVV10": 4.27, "PBEsol": 4.71}, "mean_from_the_free_atom_eV": {"r²SCAN": -3.11, "r²SCAN+rVV10": -3.69, "PBEsol": -4.08, "HSE06": -3.25, "DD-PBE0": -3.66}, "r²SCAN_lowest_sites": {"cell 1": {"from_its_crystal_eV": 5.21, "charge_correction_in_that_eV": 0.89, "film's_bonds_changed": {"broken": {"Al–O": 1}}, "neighbours_Å": "O 1.99, O 2.02, O 2.06, O 2.09, Al 2.51", "guest's_Bader_charge_e": 1.13, "cell's_moment_μB": 3.0, "guest's_Hirshfeld_moment_μB": 2.35, "highest_filled_level": {"over_the_film's_valence_edge_eV": 0.48, "share_on_the_guest": 0.62}, "lowest_empty_level": {"over_the_film's_valence_edge_eV": 2.58, "share_on_the_guest": 0.71}, "atoms_within_3.6_Å_of_the_guest_xyz": "O -1.76 0.48 0.78; O 1.90 -0.52 -0.42; O 1.05 1.75 0.25; O -0.39 -2.00 -0.48; Al 0.19 -0.41 2.47; O -1.15 2.28 -1.11; Al 1.53 -2.26 -0.59; Al 2.67 0.93 0.39; O -2.05 -0.13 -2.07; O 0.65 1.33 -2.54; Al 0.63 2.60 -1.31; Al -1.74 -1.94 -1.71; Al -2.10 2.22 0.70; O -0.76 -2.02 2.39; Al -1.14 1.22 -2.85; O 0.78 1.43 2.88; Al -3.27 -0.42 0.55; Al -0.49 -3.15 1.05; O 1.38 -2.93 1.01; O 1.84 -0.95 2.88; Al 0.76 2.97 1.86"}, "cell 2": {"from_its_crystal_eV": 4.56, "charge_correction_in_that_eV": 0.79, "film's_bonds_changed": {"broken": {"Al–O": 7}, "made": {"Al–O": 5}}, "neighbours_Å": "O 2.02, O 2.03, O 2.08, O 2.15, O 2.29, Al 2.63", "guest's_Bader_charge_e": 1.14, "cell's_moment_μB": 3.0, "guest's_Hirshfeld_moment_μB": 2.29, "highest_filled_level": {"over_the_film's_valence_edge_eV": 1.19, "share_on_the_guest": 0.51}, "lowest_empty_level": {"over_the_film's_valence_edge_eV": 2.93, "share_on_the_guest": 0.67}, "atoms_within_3.6_Å_of_the_guest_xyz": "O 0.82 1.50 -1.08; O 1.57 -1.13 0.62; O -1.73 0.73 -0.91; O -1.50 -1.01 1.15; O 0.61 1.50 1.62; Al 1.01 -0.53 -2.38; Al -0.68 1.72 -2.04; Al -2.84 0.12 0.55; Al 0.87 -2.68 1.06; Al -0.90 1.65 2.48; O 2.66 -0.03 -1.63; O -0.46 -3.09 -0.03; O -2.41 1.60 1.48; Al 3.20 -0.70 0.10; O -0.29 0.45 -3.24; Al -2.55 -0.49 -2.12; Al 2.24 2.04 1.49; O 0.87 -2.33 -2.31; Al -2.20 -2.62 0.28; Al -1.32 -1.38 2.88; O -3.13 -1.37 -0.70; O 0.20 -2.39 2.67; Al 2.61 2.03 -1.40"}, "cell 3": {"charge_correction_in_that_eV": 0.49, "film's_bonds_changed": {"broken": {"Al–O": 17}, "made": {"Al–O": 18}}, "neighbours_Å": "O 2.00, O 2.04, O 2.07, O 2.17, O 2.33, Al 2.59, O 2.64", "guest's_Bader_charge_e": 1.1, "cell's_moment_μB": 1.0, "guest's_Hirshfeld_moment_μB": 0.82, "highest_filled_level": {"over_the_film's_valence_edge_eV": 1.77, "share_on_the_guest": 0.53}, "atoms_within_3.6_Å_of_the_guest_xyz": "O 0.27 -0.61 -1.88; O 0.58 0.77 1.80; O -0.74 1.93 -0.06; O -1.40 -1.63 -0.25; O 1.51 1.50 -0.95; Al -0.76 -1.90 1.58; O 1.44 -2.20 -0.14; Al 0.20 -2.40 -1.67; Al 1.60 0.47 -2.43; Al -2.98 -0.78 -0.49; Al -2.41 2.03 0.45; Al 0.47 3.19 -0.40; Al -0.59 1.60 2.85; O -3.08 0.94 -0.90; Al 2.12 0.70 2.56; Al 2.96 2.02 -0.12"}, "cell 4": {"from_its_crystal_eV": 3.99, "charge_correction_in_that_eV": 0.6, "film's_bonds_changed": {"broken": {"Al–O": 15}, "made": {"Al–O": 18}}, "neighbours_Å": "O 1.99, O 2.06, O 2.34, O 2.52", "guest's_Bader_charge_e": 1.32, "cell's_moment_μB": 5.0, "guest's_Hirshfeld_moment_μB": 4.11, "highest_filled_level": {"over_the_film's_valence_edge_eV": 1.1, "share_on_the_guest": 0.58}, "lowest_empty_level": {"over_the_film's_valence_edge_eV": 2.87, "share_on_the_guest": 0.61}, "atoms_within_3.6_Å_of_the_guest_xyz": "O -1.73 0.73 -0.65; O 1.90 -0.78 0.08; O -0.98 -1.62 -1.38; O 0.91 -0.05 -2.35; Al -2.55 -0.60 -1.60; Al 2.33 -1.18 -1.61; O -0.39 1.97 2.41; Al 3.07 -0.10 1.20; Al -0.40 -1.07 -3.11; O 2.42 1.47 1.74; Al 1.13 1.52 2.89; Al -2.36 2.42 -0.89; O -0.91 3.38 -0.64; Al 1.99 1.31 -2.65"}}}, "+3": {"mean_from_its_crystal_eV": {"r²SCAN": 4.34, "r²SCAN+rVV10": 4.18, "PBEsol": 4.55}, "mean_from_the_free_atom_eV": {"r²SCAN": -3.16, "r²SCAN+rVV10": -3.78, "PBEsol": -4.24, "HSE06": -3.6, "DD-PBE0": -4.15}, "r²SCAN_lowest_sites": {"cell 1": {"from_its_crystal_eV": 4.84, "charge_correction_in_that_eV": 1.45, "film's_bonds_changed": {"broken": {"Al–O": 8}, "made": {"Al–O": 6}}, "neighbours_Å": "O 2.00, O 2.08, O 2.09, O 2.11, O 2.16", "guest's_Bader_charge_e": 1.68, "cell's_moment_μB": 2.0, "guest's_Hirshfeld_moment_μB": 1.61, "highest_filled_level": {"over_the_film's_valence_edge_eV": 1.26, "share_on_the_guest": 0.67}, "lowest_empty_level": {"over_the_film's_valence_edge_eV": 2.73, "share_on_the_guest": 0.69}, "atoms_within_3.6_Å_of_the_guest_xyz": "O -0.60 -0.63 -1.80; O -1.52 1.27 -0.61; O 1.62 -1.23 0.50; O -1.28 -0.08 1.67; O 0.91 1.24 -1.51; Al -0.76 1.24 -2.26; Al -2.08 -1.78 0.95; Al -2.69 0.99 0.67; O 2.02 2.25 0.91; Al 1.50 2.72 -0.70; Al 1.14 -2.79 1.19; O -0.63 -2.88 1.40; Al -1.95 -1.76 -2.07; O 2.50 -0.74 -2.16; O -3.30 -0.70 0.31; O -1.92 -2.75 -0.60; Al 3.19 -1.30 -0.57; O -0.03 3.55 -0.31"}, "cell 2": {"from_its_crystal_eV": 4.86, "charge_correction_in_that_eV": 1.66, "film's_bonds_changed": {"broken": {"Al–O": 7}, "made": {"Al–O": 9}}, "neighbours_Å": "O 2.01, O 2.01, O 2.07, O 2.11, O 2.54", "guest's_Bader_charge_e": 1.79, "cell's_moment_μB": 4.0, "guest's_Hirshfeld_moment_μB": 3.14, "highest_filled_level": {"over_the_film's_valence_edge_eV": 0.47, "share_on_the_guest": 0.59}, "lowest_empty_level": {"over_the_film's_valence_edge_eV": 2.04, "share_on_the_guest": 0.65}, "atoms_within_3.6_Å_of_the_guest_xyz": "O 0.90 -1.54 -0.92; O -0.08 -0.78 1.85; O -0.01 2.07 -0.05; O 0.06 0.48 -2.06; O -2.36 0.52 -0.77; Al 1.33 -0.68 -2.50; Al 1.73 2.44 0.39; Al 0.12 2.41 -1.88; Al -1.77 0.35 -2.49; O 2.94 1.09 0.12; Al 0.35 -3.15 -0.51; O -1.13 -3.08 0.45; O 1.42 2.11 2.13; O -2.83 -0.71 1.85; Al 1.08 -1.74 2.83; Al 0.50 1.09 3.28; O 1.92 2.49 -1.64"}, "cell 3": {"from_its_crystal_eV": 3.39, "charge_correction_in_that_eV": 1.35, "film's_bonds_changed": {"broken": {"Al–O": 17}, "made": {"Al–O": 19}}, "neighbours_Å": "O 2.01, O 2.06, O 2.06, O 2.08, O 2.08, O 2.40", "guest's_Bader_charge_e": 1.71, "cell's_moment_μB": 2.0, "guest's_Hirshfeld_moment_μB": 1.6, "highest_filled_level": {"over_the_film's_valence_edge_eV": 1.05, "share_on_the_guest": 0.61}, "lowest_empty_level": {"over_the_film's_valence_edge_eV": 2.75, "share_on_the_guest": 0.69}, "atoms_within_3.6_Å_of_the_guest_xyz": "O -0.08 1.84 -0.80; O 1.24 -0.59 -1.54; O -1.26 -0.53 -1.55; O 1.51 0.06 1.43; O 0.35 -2.01 0.44; O -1.14 1.31 1.66; Al -2.63 -0.86 -0.55; Al 1.30 -1.68 2.07; Al -0.08 -0.81 -2.90; Al 0.98 -2.64 -1.10; O -0.56 -1.36 2.70; Al 0.03 2.80 1.51; Al 3.11 0.49 0.75; Al 1.55 2.70 -1.08; O 2.93 1.38 -0.83; Al -0.84 0.29 3.24; O 1.58 2.98 0.69; Al -0.74 2.41 -2.39; Al 2.62 0.27 -2.39; O -2.71 -2.28 0.47; Al -1.77 -2.44 1.93; Al -2.96 1.71 1.10; O -0.29 1.03 -3.43"}, "cell 4": {"from_its_crystal_eV": 4.28, "charge_correction_in_that_eV": 1.4, "film's_bonds_changed": {"broken": {"Al–O": 18}, "made": {"Al–O": 17}}, "neighbours_Å": "O 1.92, O 2.02, O 2.12, O 2.27", "guest's_Bader_charge_e": 1.8, "cell's_moment_μB": 4.0, "guest's_Hirshfeld_moment_μB": 3.28, "highest_filled_level": {"over_the_film's_valence_edge_eV": 0.09, "share_on_the_guest": 0.59}, "lowest_empty_level": {"over_the_film's_valence_edge_eV": 1.97, "share_on_the_guest": 0.71}, "atoms_within_3.6_Å_of_the_guest_xyz": "O -1.56 0.75 -0.84; O -0.64 -1.49 -1.20; O 1.98 -0.73 -0.12; O -0.19 1.52 1.68; O 1.14 -0.12 -2.66; Al -2.31 -0.68 -1.78; Al 1.32 1.43 2.52; Al 2.48 -1.22 -1.79; O 2.69 1.42 1.49; O -3.19 -0.61 1.04; Al 3.31 -0.12 0.86; Al -2.16 2.49 -1.11; O -0.61 3.34 -0.90; Al -0.15 -3.23 -1.56"}}}, "+4": {"mean_from_its_crystal_eV": {"r²SCAN": 5.24, "r²SCAN+rVV10": 5.04, "PBEsol": 5.21}, "mean_from_the_free_atom_eV": {"r²SCAN": -2.26, "r²SCAN+rVV10": -2.92, "PBEsol": -3.58, "HSE06": -2.94, "DD-PBE0": -3.57}, "r²SCAN_lowest_sites": {"cell 1": {"from_its_crystal_eV": 5.72, "charge_correction_in_that_eV": 2.79, "film's_bonds_changed": {"broken": {"Al–O": 9}, "made": {"Al–O": 6}}, "neighbours_Å": "O 1.89, O 2.05, O 2.06, O 2.07, O 2.13", "guest's_Bader_charge_e": 2.17, "cell's_moment_μB": 3.0, "guest's_Hirshfeld_moment_μB": 2.3, "highest_filled_level": {"over_the_film's_valence_edge_eV": -0.47, "share_on_the_guest": 0.56}, "lowest_empty_level": {"over_the_film's_valence_edge_eV": 1.54, "share_on_the_guest": 0.67}, "atoms_within_3.6_Å_of_the_guest_xyz": "O -0.66 -0.83 -1.57; O 0.82 1.22 -1.43; O -1.58 1.19 -0.58; O 1.52 -1.30 0.54; O -1.34 -0.23 1.64; Al -0.85 1.29 -2.22; O 1.81 2.05 0.95; Al -2.77 0.88 0.69; Al -2.24 -1.94 1.04; Al 1.49 2.79 -0.65; O 2.38 -0.83 -2.10; Al 1.05 -2.88 1.24; O -0.73 -2.95 1.45; Al -2.08 -1.88 -1.97; Al 3.11 -1.42 -0.54; O -3.37 -0.82 0.31; O -0.12 3.49 -0.27; O -2.04 -2.86 -0.52"}, "cell 2": {"from_its_crystal_eV": 5.56, "charge_correction_in_that_eV": 2.89, "film's_bonds_changed": {"broken": {"Al–O": 6}, "made": {"Al–O": 5}}, "neighbours_Å": "O 1.85, O 1.96, O 2.00, O 2.11, O 2.23, O 2.24", "guest's_Bader_charge_e": 2.1, "cell's_moment_μB": 1.0, "guest's_Hirshfeld_moment_μB": 0.78, "highest_filled_level": {"over_the_film's_valence_edge_eV": 0.21, "share_on_the_guest": 0.67}, "lowest_empty_level": {"over_the_film's_valence_edge_eV": 1.73, "share_on_the_guest": 0.68}, "atoms_within_3.6_Å_of_the_guest_xyz": "O 1.07 -1.34 -0.71; O -1.85 -0.40 -0.49; O -0.71 0.02 1.87; O 0.47 1.91 0.75; O -0.09 0.25 -2.21; O 1.84 -0.13 1.26; Al 0.83 0.92 2.35; Al -1.86 0.05 -2.30; Al 2.15 -1.94 0.76; Al 0.94 -1.13 -2.69; Al -2.36 -2.09 -0.03; O 1.41 2.30 -1.77; Al 1.90 2.78 -0.04; Al 0.01 2.10 -2.89; Al -1.65 -1.20 2.95"}, "cell 3": {"charge_correction_in_that_eV": 2.71, "film's_bonds_changed": {"broken": {"Al–O": 17}, "made": {"Al–O": 15}}, "neighbours_Å": "O 1.94, O 1.96, O 2.00, O 2.01, O 2.03", "guest's_Bader_charge_e": 2.26, "cell's_moment_μB": 3.0, "guest's_Hirshfeld_moment_μB": 2.28, "highest_filled_level": {"over_the_film's_valence_edge_eV": -0.62, "share_on_the_guest": 0.54}, "lowest_empty_level": {"over_the_film's_valence_edge_eV": 1.26, "share_on_the_guest": 0.71}, "atoms_within_3.6_Å_of_the_guest_xyz": "O 0.16 -0.89 -1.72; O -0.86 1.76 0.11; O -1.49 -1.21 0.56; O 0.26 0.32 1.97; O 1.42 1.16 -0.88; O 1.33 -2.44 0.00; Al 1.55 0.13 -2.41; Al 0.24 -2.72 -1.55; Al 0.26 3.14 -0.22; Al -1.10 -2.30 1.92; Al -2.59 1.87 0.67; Al 1.88 0.40 2.70; Al -3.18 -0.98 -0.09; O -3.19 0.71 -0.62; Al 2.81 1.80 0.00; Al -0.82 1.30 3.06; O 2.96 0.91 1.47; O 2.94 -0.87 -1.70"}, "cell 4": {"from_its_crystal_eV": 5.53, "charge_correction_in_that_eV": 2.57, "film's_bonds_changed": {"broken": {"Al–O": 8}, "made": {"Al–O": 6}}, "neighbours_Å": "O 1.96, O 2.04, O 2.05, O 2.09, O 2.10, O 2.13", "guest's_Bader_charge_e": 2.31, "cell's_moment_μB": 3.0, "guest's_Hirshfeld_moment_μB": 2.33, "highest_filled_level": {"over_the_film's_valence_edge_eV": -0.67, "share_on_the_guest": 0.57}, "lowest_empty_level": {"over_the_film's_valence_edge_eV": 1.67, "share_on_the_guest": 0.69}, "atoms_within_3.6_Å_of_the_guest_xyz": "O -1.71 -0.95 0.17; O 0.42 -1.27 1.55; O 0.72 -1.44 -1.27; O -0.81 0.87 -1.72; O -0.56 1.46 1.41; O 2.02 0.64 -0.26; Al -1.13 -2.12 1.38; Al 2.43 -0.78 -1.38; O -2.92 1.48 0.29; Al -2.32 1.24 1.98; Al -2.18 -0.12 -2.52; Al -0.19 2.51 -2.20; Al -0.03 -2.41 -2.52; O 3.12 -1.62 0.09; O 1.06 3.20 -1.08; Al 2.61 2.40 -0.38"}}}}, "doubts": ["The cells are too small for a higher charge, which may be stabler.", "Some of these results are doubtful; see the notes after them."], "notes_on_the_results": {"doubts": ["At charge 0, the cells' sites rank quite differently in PBEsol and DD-PBE0 than in r²SCAN, so the mean there is probably too high, and its levels unsure.", "At charge +1, the cells' sites rank quite differently in PBEsol and DD-PBE0 than in r²SCAN, so the mean there is probably too high, and its levels unsure.", "At charge +2, the cells' sites rank quite differently in PBEsol and DD-PBE0 than in r²SCAN, so the mean there is probably too high, and its levels unsure.", "At charge +3, the cells' sites rank quite differently in PBEsol and DD-PBE0 than in r²SCAN, so the mean there is probably too high, and its levels unsure.", "At charge +4, the cells' sites rank quite differently in PBEsol than in r²SCAN, so the mean there is probably too high, and its levels unsure."]}, "run_times": ["the guest's starting places, by geometry alone, 4 runs: 5 to 7 s each on 4 vCPUs (AMD EPYC 9755).", "relaxations with a learned potential, and not DFT, 40 runs (111 atoms): 4 to 20 s each on one shared H100.", "relaxations at each charge, in r²SCAN at the searches' cutoff, in our DFT code, 4 runs (111 atoms): 252 to 341 s each on one H100.", "relaxations at each charge, in r²SCAN at the searches' cutoff, in our DFT code, 21 runs (111 atoms): 536 to 1,653 s each on 4 vCPUs (AMD EPYC 9755).", "relaxations of the film with the guest taken out, in r²SCAN at the searches' cutoff, in our DFT code, 18 runs (110 atoms): 77 to 395 s each on 4 vCPUs (AMD EPYC 9755).", "single points in r²SCAN, with the search for lower states, in our DFT code, 18 runs (110 atoms): 32 to 462 s each on 8 vCPUs (AMD EPYC 9755).", "single points in r²SCAN, then r²SCAN+rVV10, then PBEsol, with the search for lower states, in our DFT code, 24 runs (110 to 111 atoms): 32 to 301 s each on 8 vCPUs (AMD EPYC, AMD EPYC 9755).", "single points in HSE06, then DD-PBE0, with the search for lower states, in our DFT code, 4 runs (110 atoms): 12 to 19 s each on one H200.", "single points in HSE06, then DD-PBE0, with the search for lower states, in our DFT code, 20 runs (111 atoms): 25 to 53 s each on one H100.", "the free atom in r²SCAN, in our DFT code (1 atoms): 25 s on 8 vCPUs (AMD EPYC).", "the free atom in r²SCAN+rVV10, in our DFT code (1 atoms): 38 s on 8 vCPUs (AMD EPYC).", "the free atom in PBEsol, in our DFT code (1 atoms): 18 s on 8 vCPUs (AMD EPYC).", "the free atom in HSE06, in our DFT code (1 atoms): 29 s on 8 vCPUs (AMD EPYC).", "the free atom in DD-PBE0, in our DFT code (1 atoms): 49 s on 8 vCPUs (AMD EPYC 9755).", "the guest's own crystal, relaxed in r²SCAN, in our DFT code (2 atoms): 18 s on 8 vCPUs (AMD EPYC).", "the guest's own crystal, relaxed in r²SCAN+rVV10, in our DFT code (2 atoms): 19 s on 8 vCPUs (AMD EPYC).", "the guest's own crystal, relaxed in PBEsol, in our DFT code (2 atoms): 13 s on 8 vCPUs (AMD EPYC)."]}